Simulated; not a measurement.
{"material": "amorphous Al₅₁Y₄₉ oxynitride with 43% N", "family": "amorphous high-κ oxides", "design": {"base": "Al", "second": "Y", "second_percent": 49, "third": null, "third_percent": 0, "fourth": null, "fourth_percent": 0, "nitrogen": 43}, "nominal_atomic_percent": {"Al": 22.82, "N": 23.76, "O": 31.49, "Y": 21.93}, "method": "One cell of this glass, which learned potentials quenched from the melt and DFT then relaxed. One cell's values scatter about the glass's. Springs kept the hot anions from pairing. So fast a quench leaves more disorder than a real glass has, and the composition may really crystallise or unmix. VASP then calculated the cells in r²SCAN+rVV10 at one k-point, without spin. A cell counts as relaxed if no force is over 0.15 eV/Å. A learned potential proposes how the ions follow a strain or a field, and directions in which it slides are pinned. That can leave one cell's modulus a fifth too high. The moduli are Voigt's averages, an upper bound. Neighbours are counted within 1.32 times the cation's usual distance to its three nearest anions, and their means are over the cations. The mean bond length averages each kind of bond's median. The formation energy is from the elements' crystals and molecules, whose runs had their own cutoff and k-meshes, with no correction. The electrons' responses are plain r²SCAN's. The spectrum is of independent electrons on a finer mesh, with the empty bands raised by HSE06's shift. Tauc's line is fitted where α is 30,000 to 200,000 per cm, and no gap is given where it ends well below the cells' lowest transitions. The index is at 633 nm, from ε∞ in a finite field, with that spectrum's dispersion.", "check_against_measurements": {"summary": "Against measurements on dense films and bulk glasses of oxides and oxynitrides, this method's mean error, and its root-mean-square error in a change, were: density 1% low and 5% (45 cases); Young's modulus 18% low and 21% (29 cases); index 1% high and 3% (34 cases); dielectric constant κ 3% low and 37% (76 cases); Tauc gap 13% low and 23% (31 cases, and 1 with no value). Over amorphous materials of all sorts, they were 1% high and 2% for 50 bond lengths, and 1% high and 13% for 53 coordination numbers. No formation energy or thermal conductivity was compared.", "properties": {"density": {"bar": "met", "least_change_taken_as_resolved": "12%"}, "Young's modulus": {"bar": "missed, with an error in a change of 21% (23% among films), against a bar of 11% and 64% for predicting no change", "least_change_taken_as_resolved": "26%"}, "refractive index": {"bar": "missed, with an error in a change of 4.1% among films, against a bar of 3.5% and 19% for predicting no change", "least_change_taken_as_resolved": "7%"}, "dielectric constant κ": {"bar": "missed, with an error in a change of 37% (45% among films), against a bar of 15% and 90% for predicting no change", "least_change_taken_as_resolved": "57%"}, "Tauc gap": {"bar": "missed, with an error in a change of 23%, against a bar of 9% and 39% for predicting no change", "least_change_taken_as_resolved": "26%"}, "mean bond length": {"bar": "missed, with an error in a change of 2.7% among films, against a bar of 2% and 22% for predicting no change", "least_change_taken_as_resolved": "4%"}, "mean coordination number": {"bar": "missed, with an error in a change of 13% (15% among films), against a bar of 10% and 69% for predicting no change", "least_change_taken_as_resolved": "17%"}}}, "atoms_in_the_cell": {"Al": 22, "N": 23, "O": 30, "Y": 21}, "density_g_per_cm3": 4.335, "youngs_modulus_gpa": 133.867, "mean_coordination": 4.953, "mean_bond_length_angstrom": 2.116, "formation_energy_ev_per_atom": -2.616, "static_dielectric_constant": 17.288, "refractive_index": 2.107, "tauc_gap_ev": 3.601, "bulk_modulus_gpa": 119.038, "shear_modulus_gpa": 50.994, "electronic_dielectric_constant": 4.248, "hse06_gap_between_levels_at_gamma_ev": 3.616, "failures": [], "structure_from_the_learned_potential": {"cubic_cell_side_angstrom": 10.788, "positions_angstrom": {"Al": [[8.373, 4.539, 6.336], [6.012, 0.296, 0.516], [6.127, 2.875, 1.892], [3.332, 2.616, 0.199], [2.78, 1.868, 7.066], [6.516, 0.192, 3.692], [3.475, 10.002, 3.878], [2.34, 2.257, 3.286], [6.048, 8.668, 4.663], [10.088, 9.515, 7.238], [9.144, 0.342, 9.56], [2.326, 10.124, 6.878], [3.29, 0.264, 9.784], [10.342, 3.313, 7.504], [0.734, 1.297, 8.8], [7.23, 5.274, 3.416], [4.267, 4.247, 3.234], [4.481, 6.961, 3.136], [0.259, 6.41, 7.303], [6.799, 8.251, 1.916], [9.009, 5.88, 9.211], [4.061, 8.688, 0.867]], "N": [[6.079, 3.85, 3.589], [1.451, 5.577, 6.157], [3.068, 5.682, 3.153], [5.07, 7.139, 4.879], [1.284, 2.708, 7.641], [9.668, 5.131, 7.659], [10.311, 10.349, 10.71], [6.617, 1.121, 2.103], [6.218, 6.517, 2.299], [4.695, 1.323, 10.475], [7.339, 9.238, 3.409], [0.789, 10.336, 7.86], [6.707, 4.132, 7.017], [9.651, 1.967, 8.818], [3.651, 8.581, 2.658], [1.963, 1.483, 10.175], [2.929, 9.348, 10.35], [9.43, 3.06, 5.857], [10.502, 6.792, 3.647], [8.638, 4.429, 2.432], [0.936, 7.043, 0.941], [5.085, 10.325, 4.749], [5.832, 9.215, 0.658]], "O": [[4.116, 6.098, 7.431], [10.296, 7.879, 6.648], [3.544, 4.153, 9.992], [3.446, 8.808, 7.085], [9.595, 10.279, 5.669], [9.73, 4.98, 10.536], [0.664, 2.415, 3.86], [4.547, 3.689, 1.518], [9.69, 1.677, 1.736], [3.558, 3.002, 4.263], [6.325, 1.197, 7.423], [7.052, 8.564, 6.132], [7.915, 5.854, 5.076], [10.735, 9.999, 2.849], [4.065, 6.844, 0.263], [1.538, 6.751, 8.61], [3.492, 0.413, 7.964], [9.549, 7.553, 9.291], [2.067, 9.228, 4.903], [8.656, 10.066, 8.187], [6.741, 3.422, 0.154], [2.156, 2.942, 1.63], [2.502, 0.504, 3.019], [8.369, 8.141, 1.053], [4.076, 3.019, 7.228], [7.623, 0.268, 10.453], [7.358, 1.358, 4.763], [5.761, 8.304, 8.463], [7.256, 6.186, 9.556], [2.455, 0.775, 5.749]], "Y": [[9.645, 6.356, 1.519], [3.695, 7.679, 8.958], [8.963, 2.618, 3.631], [8.398, 1.16, 6.702], [5.425, 10.011, 7.11], [5.624, 2.755, 5.548], [5.707, 2.756, 8.808], [0.665, 8.494, 10.015], [7.558, 8.546, 9.705], [8.905, 3.142, 0.308], [0.753, 4.906, 4.287], [9.008, 7.989, 4.831], [1.265, 8.169, 2.817], [5.825, 5.498, 0.297], [8.824, 10.339, 1.67], [0.908, 0.791, 1.211], [2.575, 4.619, 7.954], [3.008, 7.138, 5.695], [6.168, 6.456, 6.817], [2.411, 5.443, 0.921], [0.596, 0.287, 4.668]]}}, "structure_relaxed_by_dft": {"cubic_cell_side_angstrom": 10.772, "positions_angstrom": {"Al": [[8.341, 4.532, 6.336], [6.019, 0.301, 0.515], [6.109, 2.87, 1.876], [3.347, 2.624, 0.201], [2.772, 1.856, 7.035], [6.502, 0.189, 3.683], [3.477, 9.999, 3.876], [2.334, 2.278, 3.274], [6.054, 8.675, 4.674], [10.071, 9.516, 7.223], [9.137, 0.341, 9.537], [2.317, 10.089, 6.849], [3.289, 0.28, 9.765], [10.324, 3.315, 7.484], [0.74, 1.294, 8.776], [7.251, 5.26, 3.418], [4.277, 4.248, 3.231], [4.519, 6.969, 3.133], [0.24, 6.408, 7.313], [6.799, 8.242, 1.909], [8.973, 5.861, 9.193], [4.064, 8.689, 0.864]], "N": [[6.094, 3.835, 3.571], [1.399, 5.547, 6.15], [3.128, 5.705, 3.133], [5.084, 7.147, 4.883], [1.272, 2.694, 7.606], [9.638, 5.124, 7.645], [10.314, 10.336, 10.679], [6.616, 1.128, 2.107], [6.242, 6.505, 2.298], [4.69, 1.318, 10.476], [7.33, 9.235, 3.403], [0.792, 10.326, 7.853], [6.69, 4.099, 7.019], [9.64, 1.971, 8.793], [3.669, 8.583, 2.658], [1.969, 1.514, 10.145], [2.911, 9.351, 10.344], [9.443, 3.107, 5.804], [10.436, 6.781, 3.644], [8.689, 4.417, 2.484], [0.943, 7.027, 0.951], [5.084, 10.326, 4.754], [5.839, 9.206, 0.646]], "O": [[4.102, 6.076, 7.4], [10.281, 7.88, 6.644], [3.599, 4.15, 9.95], [3.43, 8.771, 7.061], [9.588, 10.299, 5.664], [9.676, 4.952, 10.515], [0.662, 2.414, 3.853], [4.536, 3.687, 1.508], [9.7, 1.651, 1.743], [3.576, 2.989, 4.244], [6.299, 1.199, 7.429], [7.058, 8.57, 6.139], [7.907, 5.845, 5.085], [10.742, 9.949, 2.837], [4.061, 6.851, 0.268], [1.525, 6.727, 8.606], [3.477, 0.409, 7.947], [9.525, 7.53, 9.279], [2.062, 9.21, 4.893], [8.645, 10.058, 8.172], [6.75, 3.426, 0.176], [2.156, 2.951, 1.619], [2.512, 0.52, 3.013], [8.365, 8.131, 1.043], [4.056, 3.016, 7.191], [7.629, 0.281, 10.441], [7.339, 1.338, 4.775], [5.733, 8.284, 8.454], [7.225, 6.178, 9.519], [2.46, 0.759, 5.728]], "Y": [[9.631, 6.344, 1.508], [3.67, 7.653, 8.941], [8.893, 2.559, 3.599], [8.37, 1.176, 6.708], [5.402, 9.999, 7.111], [5.596, 2.721, 5.527], [5.672, 2.805, 8.779], [0.662, 8.476, 10.001], [7.539, 8.546, 9.683], [8.908, 3.096, 0.294], [0.435, 4.804, 4.409], [8.99, 8.008, 4.827], [1.279, 8.101, 2.845], [5.803, 5.488, 0.279], [8.848, 10.306, 1.67], [0.946, 0.768, 1.198], [2.56, 4.604, 7.928], [2.987, 7.077, 5.657], [6.161, 6.473, 6.815], [2.428, 5.434, 0.95], [0.603, 0.293, 4.643]]}}, "run_times": ["melt and quench on the learned potential PET-MAD-S 1.6 (with VASP's single points, to correct its pressure), 6 runs (96 to 103 atoms): 6,403 to 7,623 s each on 4 vCPUs (AMD EPYC).", "r²SCAN+rVV10 relaxation in VASP, 6 runs (96 to 103 atoms): 308 to 1,053 s each on 16 vCPUs (AMD EPYC).", "r²SCAN response to a field in VASP, 4 runs (96 to 103 atoms): 1,475 to 2,536 s each on 16 vCPUs (AMD EPYC).", "r²SCAN+rVV10 force constants in VASP, 4 runs (96 to 103 atoms): 494 to 879 s each on 16 vCPUs (AMD EPYC).", "r²SCAN+rVV10 elastic constants in VASP, 6 runs (96 to 103 atoms): 1,014 to 1,592 s each on 16 vCPUs (AMD EPYC).", "HSE06 levels in VASP, 4 runs (96 to 103 atoms): 113 to 420 s each on 16 vCPUs (AMD EPYC, Intel Xeon).", "r²SCAN optical spectrum in VASP, 4 runs (96 to 103 atoms): 840 to 1,055 s each on 16 vCPUs (AMD EPYC)."]}